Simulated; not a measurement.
{"formula": "CrPd12Pt3", "space_group": "P4/mmm", "property": "orbital make-up of the electronic states", "method": {"name": "r²SCAN, with Löwdin's projections of the states", "program": "our DFT code", "known_error": "In our tests on 61 crystals, our DFT code and VASP agreed within 0.05 eV on a centre and 1 point on a share nine times in ten, but another choice of orbitals often changes a share by 10 to 60% of itself, and typically moves a centre by 0.1 eV, or by 0.3 for an early metal's d and 0.7 for a metal's p."}, "notes": ["Our DFT code projects the states on free atoms' orbitals, made orthogonal by Löwdin's method, and our own script averages over energy, so counts and shares are approximate.", "A shell's centre is the mean energy of the middle 80% of its filled states, over all its element's atoms, and its marks are the means around their 10% and 90% points. Its count includes its share of the bonds, so a formally empty shell has one too.", "Energies are from the Fermi level, and states are counted down to −12 eV, or −17 for Cr 3d. A shell may have gaps between its marks, so its centre is a mean and needn't be a level. Weight in a distant band can pull a mark far out, and the centre too.", "Densities of states are of both spins, and are converged to about 5%, except beside narrow peaks and in dips. Those at the Fermi level are averaged over about 0.1 eV, so beside a steep edge they take in its tail.", "The rest of the states lies in shells that aren't named, such as most elements' outer s, or in no orbital, as between the atoms. Most metals' empty p shells aren't projected on, so their neighbours' counts and shares take in part of that weight.", "These states are calculated without spin–orbit coupling, which would split Pt 5d.", "The remaining notes are on the crystal's structure and ground state.", "r²SCAN puts the magnetic metals Cr, Fe and Co too low in energy beside many of their compounds, so one that has been made can seem unstable, most of all where that element is among its competing phases.", "r²SCAN can give a metal moments that are too large, or that the real one lacks, and can choose the wrong order."], "caution": "The crystal's structure or ground state is in some doubt; see the notes after the results.", "structure": {"cell": {"a": 3.901, "c": 15.697}, "sites": [["Cr", "1a", 0, 0, 0], ["Pd", "1c", 0.5, 0.5, 0], ["Pd", "1d", 0.5, 0.5, 0.5], ["Pd", "2h", 0.5, 0.5, 0.2481], ["Pd", "4i", 0, 0.5, 0.1221], ["Pd", "4i", 0, 0.5, 0.3746], ["Pt", "1b", 0, 0, 0.5], ["Pt", "2g", 0, 0, 0.2493]], "relaxed_in": "r²SCAN", "starting_structure": "a calculated one from the Alexandria database"}, "values": {"filled_shells": {"Cr 3d": {"electrons_per_atom": 4.7, "centre_eV": -1.95, "lower_mark_eV": -4.4, "upper_mark_eV": -0.3}, "Pd 4d": {"electrons_per_atom": 9.3, "centre_eV": -2.72, "lower_mark_eV": -4.9, "upper_mark_eV": -0.6}, "Pt 5d": {"electrons_per_atom": 9.0, "centre_eV": -2.95, "lower_mark_eV": -5.1, "upper_mark_eV": -0.5}}, "states_at_the_fermi_level_per_eV_per_atom": 1.34, "mean_states_per_eV_per_atom_in_ranges_from_the_fermi_level": {"−1.5 to 0 eV": 1.62, "−0.3 to 0 eV": 1.67, "0 to 0.3 eV": 1.17, "0 to 1.5 eV": 0.5}, "shares_at_the_fermi_level_percent": {"Pd 4d": 68, "Pt 5d": 20, "Cr 3d": 7, "the rest": 5}, "states_at_the_fermi_level_per_eV_per_atom_of_its_element": {"Cr 3d": 1.5, "Pd 4d": 1.21, "Pt 5d": 1.41}}, "ground_state": {"method": "r²SCAN", "program": "our DFT code", "energy_above_hull_meV_per_atom": 33, "magnetic_order": "ferrimagnetic", "kind_of_order_is_decided_in_this_method": false}, "notes_on_the_results": {"notes": ["Within 1.5 eV of the Fermi level the density of states, per eV and atom and averaged over about 0.1 eV, is highest (1.85) at −0.35 eV. Within 1.5 eV of the Fermi level it is lowest (0.25) at +0.80 eV.", "The remaining notes are on the crystal's structure and ground state.", "The magnetic order is undecided, since the lowest states are too close to rank with confidence."]}, "run_times": {"this_property": ["Our DFT code, r²SCAN single point with density of states (16 atoms, 243 k-points, 1,445-point k-mesh for the density of states, spin-polarised): 83 s on 16 vCPUs (Intel Xeon)."]}}